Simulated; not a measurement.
{"formula": "C21H36O8", "space_group": "P1", "property": "band gap", "method": {"name": "HSE06, without phonons or spin–orbit coupling, but for the values that name the coupling", "program": "dft", "known_error": "In our tests on crystals of molecules or rare-gas atoms, HSE06's gap was 2 to 4.6 eV narrower than our G₀W₀'s and 3.8 narrower than one measured band gap, though 0.3 above one edge of absorption."}, "notes": ["Coordinates of k are in the reciprocal axes of the conventional cell."], "values": {"band_gap_eV": 6.36, "gap_type": "direct", "valence_top_at": "zone-boundary point k = (0.5, 0, 0)", "conduction_bottom_at": "zone-boundary point k = (0.5, 0, 0)", "least_direct_gap_eV": 6.36, "band_gap_with_spin_orbit_eV": 6.36}, "structure": {"cell": {"a": 6.306, "b": 8.184, "c": 10.622, "alpha": 107.97, "beta": 95.55, "gamma": 93.09}, "sites": [["C", "1a", 0, 0, 0], ["C", "1a", 0.0022, 0.7631, 0.1106], ["C", "1a", 0.0445, 0.2588, 0.2679], ["C", "1a", 0.079, 0.3112, 0.1459], ["C", "1a", 0.0915, 0.5242, 0.4454], ["C", "1a", 0.0994, 0.0753, 0.2577], ["C", "1a", 0.2228, 0.98, 0.9533], ["C", "1a", 0.2414, 0.6365, 0.5615], ["C", "1a", 0.34, 0.0595, 0.2701], ["C", "1a", 0.4558, 0.4969, 0.9349], ["C", "1a", 0.5991, 0.6219, 0.1753], ["C", "1a", 0.6061, 0.6407, 0.0369], ["C", "1a", 0.6753, 0.3466, 0.5617], ["C", "1a", 0.6943, 0.9543, 0.7017], ["C", "1a", 0.7236, 0.9297, 0.5601], ["C", "1a", 0.8133, 0.4365, 0.6886], ["C", "1a", 0.8352, 0.8763, 0.891], ["C", "1a", 0.838, 0.6412, 0.0006], ["C", "1a", 0.8725, 0.6892, 0.8752], ["C", "1a", 0.9462, 0.187, 0.0222], ["C", "1a", 0.9718, 0.9526, 0.1284], ["H", "1a", 0.0374, 0.6685, 0.8556], ["H", "1a", 0.0332, 0.4423, 0.1624], ["H", "1a", 0.1142, 0.067, 0.443], ["H", "1a", 0.1624, 0.7346, 0.0836], ["H", "1a", 0.1553, 0.2233, 0.6641], ["H", "1a", 0.1653, 0.7503, 0.6131], ["H", "1a", 0.213, -0.0293, 0.8485], ["H", "1a", 0.2492, 0.315, 0.1339], ["H", "1a", 0.2927, 0.8656, 0.9644], ["H", "1a", 0.3862, 0.6755, 0.5255], ["H", "1a", 0.3354, 0.0908, 0.0066], ["H", "1a", 0.3342, 0.0965, 0.6696], ["H", "1a", 0.3012, 0.4859, 0.9714], ["H", "1a", 0.3727, 0.9253, 0.2525], ["H", "1a", 0.2899, 0.565, 0.6293], ["H", "1a", 0.4209, 0.1093, 0.2017], ["H", "1a", 0.4093, 0.1334, 0.3709], ["H", "1a", 0.4334, 0.6134, 0.1966], ["H", "1a", 0.4255, 0.5183, 0.8388], ["H", "1a", 0.5227, 0.372, 0.9179], ["H", "1a", 0.6268, 0.4378, 0.5108], ["H", "1a", 0.5452, 0.7647, 0.0399], ["H", "1a", 0.5852, 0.966, 0.509], ["H", "1a", 0.5302, 0.2871, 0.5844], ["H", "1a", 0.6678, 0.5042, 0.1814], ["H", "1a", 0.6866, 0.7296, 0.2545], ["H", "1a", 0.6731, 0.9036, 0.9137], ["H", "1a", 0.8664, 0.0084, 0.5563], ["H", "1a", 0.7605, 0.2474, 0.4979], ["H", "1a", 0.7756, 0.1952, 0.0337], ["H", "1a", 0.8042, 0.9712, 0.146], ["H", "1a", 0.7551, 0.7966, 0.5105], ["H", "1a", 0.8838, 0.5093, 0.9825], ["H", "1a", 0.8766, 0.2666, 0.2856], ["H", "1a", 0.9724, 0.2245, 0.934], ["H", "1a", 0.9928, 0.7392, 0.2054], ["O", "1a", 0.0123, 0.0287, 0.3621], ["O", "1a", 0.1736, 0.3759, 0.3846], ["O", "1a", 0.24, 0.1386, 0.6103], ["O", "1a", 0.5444, 1.0167, 0.7579], ["O", "1a", 0.739, 0.5847, 0.7559], ["O", "1a", 0.8573, 0.8982, 0.7629], ["O", "1a", 0.9176, 0.5606, 0.4087], ["O", "1a", 0.9746, 0.3848, 0.7306]], "relaxed_in": "r²SCAN+rVV10", "starting_structure": "a measured one from the Crystallography Open Database"}, "ground_state": {"method": "r²SCAN+rVV10", "program": "dft", "energy_above_hull_meV_per_atom": 114, "band_gap_eV": 5.08, "magnetic_order": "none"}, "notes_on_the_results": {"notes": ["The valence bands are as high at Γ, to within 0.01 eV.", "The conduction bands are as low at a point near k = (0.48, 0.24, −0.37), to within 0.01 eV.", "Spin–orbit coupling doesn't change the gap in r²SCAN on this structure, and so is taken not to change HSE06's.", "The remaining notes are on the crystal's structure and ground state.", "Its volume ends 8% smaller than in the measured structure from which it began. The calculation leaves out thermal and zero-point expansion."]}, "run_times": {"this_property": ["HSE06 single point with band energies (65 atoms, 12 k-points, bands at 8 k-points): 72 s on 16 vCPUs (Intel Xeon).", "r²SCAN single point, 2 runs (65 atoms): 10 s (24 k-points) and 28 s (90 k-points) on 16 vCPUs (AMD EPYC).", "r²SCAN single point with band energies, 2 runs (65 atoms, 24 k-points): 24 s (bands at 45 k-points) and 62 s (bands at 110 k-points) on 16 vCPUs (AMD EPYC).", "r²SCAN+SOC single point with band energies (65 atoms, 24 k-points, with a search for the band edges over many further k-points): 2.1 min on 16 vCPUs (AMD EPYC).", "Together these used 86 vCPU-minutes.", "Of these, the runs added for a study of the band edges with spin–orbit coupling (methods run: r²SCAN, r²SCAN+SOC) used 66 vCPU-minutes.", "A calculation may also rest on runs that weren't added for it."]}}